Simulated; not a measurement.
{"formula": "Ba2ZnO3", "space_group": "C2/c", "property": "elastic stiffness", "method": {"name": "r²SCAN, from the stresses under strains of about 1% with the atoms relaxed, at 0 K", "program": "dft", "known_error": "In our tests of r²SCAN on semiconductors and insulators without moments, the bulk modulus was typically 6% from the measured one (167 crystals), and the shear modulus 4%, mostly too high (57)."}, "notes": ["The constants are the independent ones, in Voigt's notation, with x along a and y in the plane of a and b.", "The first three moduli are a polycrystal's, as Hill's means of Reuss's and Voigt's bounds, and they give the sound speeds and the Debye temperature. The hydrostatic bulk modulus is a single crystal's, in the limit of zero pressure. The minimum conductivity is Cahill's estimate of what vibrations alone would carry in the same solid fully disordered, at high temperature, and isn't the crystal's.", "An elastically stable crystal can still have unstable vibrations.", "The remaining notes are on the crystal's structure and ground state.", "The gap in r²SCAN is typically 20 to 30% too narrow, by our tests."], "values": {"bulk_modulus_GPa": 83.2, "shear_modulus_GPa": 36.7, "young_modulus_GPa": 95.9, "poisson_ratio": 0.31, "elastically_stable": true, "elastic_constants_GPa": {"C11": 108, "C12": 49.7, "C13": 60.8, "C22": 149, "C23": 64.5, "C33": 162, "C44": 39.6, "C55": 46.0, "C66": 23.6, "C15": -10.6, "C25": -2.5, "C35": -0.5, "C46": -1.8}, "density_g_per_cm3": 6.17, "hydrostatic_bulk_modulus_GPa": 80.9, "bulk_modulus_bounds_GPa": [80.9, 85.5], "shear_modulus_bounds_GPa": [35.2, 38.1], "universal_anisotropy_index": 0.47, "bulk_over_shear_modulus": 2.27, "young_moduli_along_x_y_z_GPa": [78.2, 116, 117], "linear_compressibilities_along_x_y_z_per_TPa": [6.44, 3.59, 2.33], "longitudinal_sound_speed_km_per_s": 4.63, "transverse_sound_speed_km_per_s": 2.44, "mean_sound_speed_km_per_s": 2.73, "debye_temperature_K": 313, "minimum_lattice_thermal_conductivity_W_per_m_K": 0.79}, "structure": {"cell": {"a": 5.85, "b": 11.374, "c": 12.583, "beta": 93.3}, "sites": [["Ba", "8f", 0.2336, 0.2051, 0.3474], ["Ba", "8f", 0.2409, 0.1037, 0.925], ["Zn", "8f", 0.2294, 0.4983, 0.8362], ["O", "4e", 0, 0.0031, 0.25], ["O", "4e", 0, 0.4063, 0.25], ["O", "8f", 0.1817, 0.3297, 0.8669], ["O", "8f", 0.2271, 0.0985, 0.5352]], "relaxed_in": "r²SCAN", "starting_structure": "a measured one from the Crystallography Open Database"}, "ground_state": {"method": "r²SCAN", "program": "dft", "energy_above_hull_meV_per_atom": 0, "magnetic_order": "none"}, "run_times": {"this_property": ["r²SCAN relaxation in a fixed cell for the elastic constants, 9 runs (24 atoms, 50 k-points): from 9 s (1 step) to 2.4 min (7 steps) on 16 vCPUs, summing to 9.4 min."]}}